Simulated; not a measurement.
{"formula": "Cs2CaCrBr6", "space_group": "C2/m", "property": "effective masses", "method": {"name": "r²SCAN+U+rVV10 without spin–orbit coupling or phonons, as the bare bands' conductivity masses, averaged over each edge's carriers at 300 K", "program": "The DFT code and BoltzTraP2 26.3.1"}, "notes": ["A carrier's mass is the harmonic mean over directions.", "The distance to the next band is the least at one k-point, among the states within 0.1 eV of the edge.", "The moments are held in their order, which a real crystal may have lost at 300 K. Another order, even of nearly the same energy, can halve or double a heavy mass.", "Values are capped at 50 mₑ. A heavier mass is only rough, and the interpolation's noise can make it far too light.", "These masses can depend strongly on the U, and with the same U two codes differed by a quarter in one of our tests. Real carriers in such a crystal may hop as small polarons, which are left out.", "The remaining notes are on the crystal's structure and ground state.", "In our tests on five chlorides and bromides, the gap in r²SCAN with a U was up to 1.5 eV too narrow.", "r²SCAN+U+rVV10 can choose the wrong magnetic order, or give one to a crystal that really has none.", "With a U, an order of the d orbitals can distort a crystal far more than it really does."], "caution": "Some of these results are doubtful; see the notes after them.", "structure": {"cell": {"a": 13.382, "b": 7.496, "c": 6.8, "beta": 92.24}, "sites": [["Cs", "4i", 0.3255, 0, 0.2678], ["Ca", "2a", 0, 0, 0], ["Cr", "2c", 0, 0, 0.5], ["Br", "4i", 0.1759, 0, 0.7801], ["Br", "8j", 0.0777, 0.245, 0.2884]], "relaxed_in": "r²SCAN+U+rVV10 (U = 1 eV on Cr)", "starting_structure": "a calculated one from the Alexandria database"}, "values": {"electron_mass_mₑ": 4.1, "electron_masses_by_direction_mₑ": {"along b": 1.4, "along a": "over 50", "normal to the ab plane": "over 50"}, "electron_density_of_states_mass_mₑ": 7.1, "effective_density_of_conduction_states_at_300_K_per_cm3": 4.7e+20, "distance_to_the_next_conduction_band_of_its_spin_eV": 1.88, "hole_mass_mₑ": 6.0, "hole_masses_by_direction_mₑ": {"along a": 2.4, "along b": 11, "normal to the ab plane": "over 50"}, "hole_density_of_states_mass_mₑ": 5.7, "effective_density_of_valence_states_at_300_K_per_cm3": 3.4e+20, "distance_to_the_next_valence_band_of_its_spin_eV": 1.01}, "ground_state": {"method": "r²SCAN+U+rVV10", "program": "dft", "energy_above_hull_meV_per_atom": 16, "magnetic_order": "antiferromagnetic", "kind_of_order_is_decided_in_this_method": false}, "notes_on_the_results": {"notes": ["Electrons: 1.41 mₑ along b, 70 along a and 3200 normal to the ab plane, with a harmonic mean of 4.15. Their density-of-states mass, with all bands and valleys, is 7.09 mₑ. At the edge's own wavevector, the next band of its spin lies 2.07 eV higher. Among the states within 0.1 eV of the edge, that vertical distance falls to about 1.88 eV.", "Holes: 2.43 mₑ along a, 11.3 along b and 340 normal to the ab plane, with a harmonic mean of 5.96. Their density-of-states mass, with all bands and valleys, is 5.72 mₑ. At the edge's own wavevector, the next band of its spin lies 1.16 eV lower. Among the states within 0.1 eV of the edge, that vertical distance falls to about 1.01 eV.", "The gap of these bands, 1.36 eV, is well under HSE06's, 2.89, but HSE06 can overstate the gaps of such compounds, so either may be the nearer.", "The magnetic cell is twice as large as the crystal's primitive cell. That folds the bands, so the next band can be the same one, brought from another wavevector.", "The remaining notes are on the crystal's structure and ground state.", "The crystal's relaxation began in space group P-3m1 with 10 atoms in the primitive cell, and didn't keep that symmetry.", "The magnetic order is undecided, since the lowest states are too close to rank with confidence."], "on_the_method": {"known_error": "We have no test on magnets or on bands as narrow as its electrons' and holes', whose masses depend strongly on the functional and the U, and whose real carriers often hop as small polarons."}}, "run_times": {"this_property": ["r²SCAN+U+rVV10 single point with band energies, 5 runs (20 atoms, 60 k-points, spin-polarised): from 29 s (bands at 1 k-point) to 3.2 min (bands at 320 k-points) on 16 vCPUs (Intel Xeon), summing to 8.6 min.", "BoltzTraP2, band interpolation and Boltzmann transport (20 atoms, 4 bands, 202 irreducible k-points): 2 s on 4 vCPUs (Intel Xeon).", "Together these used 2.3 vCPU-hours."]}}